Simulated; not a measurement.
{"formula": "Ba2TmInSe5", "space_group": "Cmc2_1", "property": "lattice thermal conductivity", "of": {"temperature_K": 300}, "method": {"name": "the phonons' Boltzmann equation with three-phonon, four-phonon and isotope scattering, and wave-like tunnelling between branches, on forces from r²SCAN+rVV10", "program": "Our DFT code, phono3py 4.13 and FourPhonon 1.3, with our own scripts for the force constants", "known_error": "In our test of r²SCAN near 300 K on 44 crystals that are bonded in three dimensions, it lay typically 13% above single crystals' measured values and 50% above polycrystals', and one in ten was off by a factor of 2."}, "notes": ["The crystal is taken as perfectly ordered, and any mixing of its elements on one kind of site, as in a solid solution, would usually lower the conductivity, and greatly if their masses differ widely.", "The conductivity is a mean over directions, for the perfect lattice as it is at 0 K, whether or not that survives to this temperature.", "The force constants were fitted to the forces in 78 randomly displaced supercells, with Born charges found by perturbation theory in our DFT code with r²SCAN.", "The strongest bonds set the cubic forces' share, which says little of a loosely held atom.", "The carriers' medians are weighted by the heat that each mode carries, and that of the free path needn't be the product of the other two. These medians follow whichever modes still carry the heat, so more scattering can raise them.", "The carriers' speed along a direction is only its part that way, and the figures that name no direction are of the mean.", "Branches are counted from the lowest at each wavevector.", "The phonons' mesh has 390 wavevectors, and a listed mode's share of the heat is that of all its equivalent wavevectors together. The modes nearest Γ also stand for the longer waves that the mesh misses, so their shares, and those of the lowest frequencies, depend on the mesh.", "Tunnelling between branches is in the conductivity, and is left out of the shares of the heat and of the medians.", "The 4f levels of Tm, which scatter phonons and hold heat in a real crystal, are left out.", "An element's sites are numbered in the order in which the structure lists them.", "Wavevectors q are in the reciprocal axes of the conventional cell.", "Our tests of these vibrations against measurement had no crystal with a partly filled 4f shell in the core.", "The remaining notes are on the crystal's structure and ground state.", "Tm is calculated as trivalent, with its 4f electrons held in the core, so their moment and levels are left out. Its PAW file is pslibrary's, regenerated with an added f projector that was set by agreement with VASP.", "Tm's empty 4f level may really lie below the conduction band, and narrow the gap.", "The gap in r²SCAN+rVV10 is typically 20 to 30% too narrow, by our tests."], "values": {"conductivity_W_per_m_K": 1.8, "conductivity_by_axis_W_per_m_K": {"a": 3.0, "b": 0.94, "c": 1.3}, "isotopically_pure_conductivity_W_per_m_K": 1.8, "conductivity_in_100_nm_grains_W_per_m_K": 1.3, "conductivity_by_axis_within_one_100_nm_grain_W_per_m_K": {"a": 2.3, "b": 0.66, "c": 0.94}, "frequency_below_which_heat_is_carried_in_100_nm_grains_cm-1": {"50%": 43, "90%": 104}, "percent_of_heat_by_the_lowest_three_branches_in_100_nm_grains": 48, "lattice_thermal_diffusivity_mm2_per_s": 1.3, "isochoric_heat_capacity_MJ_per_m3_K": 1.37, "heat_carriers": {"median_free_path_nm": 24, "median_speed_km_per_s": 1.6, "median_lifetime_ps": 14, "percent_of_heat_capacity_that_carries_half_the_heat": 1.4}, "heat_carriers_along_the_best_direction": {"median_speed_km_per_s": 1.3, "median_lifetime_ps": 11, "percent_of_heat_capacity_that_carries_half_the_heat": 1.7}, "heat_carriers_along_the_worst_direction": {"median_speed_km_per_s": 1.3, "median_lifetime_ps": 22, "percent_of_heat_capacity_that_carries_half_the_heat": 0.22}, "frequency_below_which_heat_is_carried_cm-1": {"50%": 35, "90%": 89}, "percent_of_heat_by_frequency_cm-1": {"0 to 20": 23, "20 to 40": 33, "40 to 60": 21, "60 to 80": 9, "80 to 100": 6, "100 to 120": 2, "120 to 140": 1, "over 140": 4}, "percent_of_heat_by_branch": {"1": 22, "2": 18, "3": 19, "4": 6, "5": 4, "6": 3, "7 to 54": 27}, "modes_that_carry_the_most_heat": [{"branch": 3, "at": "q = (1/13, 0, 0)", "equivalent_wavevectors": 2, "frequency_cm-1": 23, "speed_km_per_s": 3.8, "lifetime_ps": 44, "percent_of_heat": 3.2}, {"branch": 3, "at": "q = (0, 0, 1/5)", "equivalent_wavevectors": 2, "frequency_cm-1": 16, "speed_km_per_s": 3.1, "lifetime_ps": 72, "percent_of_heat": 2.8}, {"branch": 1, "at": "q = (1/13, 0, 1/5)", "equivalent_wavevectors": 4, "frequency_cm-1": 15, "speed_km_per_s": 1.9, "lifetime_ps": 96, "percent_of_heat": 2.7}, {"branch": 3, "at": "q = (1/13, 1/3, 0)", "equivalent_wavevectors": 4, "frequency_cm-1": 30, "speed_km_per_s": 3.4, "lifetime_ps": 22, "percent_of_heat": 2.0}, {"branch": 3, "at": "q = (0, 1/3, 1/5)", "equivalent_wavevectors": 4, "frequency_cm-1": 25, "speed_km_per_s": 3.0, "lifetime_ps": 27, "percent_of_heat": 1.8}, {"branch": 2, "at": "q = (1/13, 1/3, 1/5)", "equivalent_wavevectors": 8, "frequency_cm-1": 19, "speed_km_per_s": 1.9, "lifetime_ps": 34, "percent_of_heat": 1.7}, {"branch": 3, "at": "q = (1/13, 0, 1/5)", "equivalent_wavevectors": 4, "frequency_cm-1": 30, "speed_km_per_s": 3.7, "lifetime_ps": 15, "percent_of_heat": 1.6}, {"branch": 1, "at": "q = (0, 0, 1/5)", "equivalent_wavevectors": 2, "frequency_cm-1": 9, "speed_km_per_s": 1.9, "lifetime_ps": 120, "percent_of_heat": 1.5}], "heat_capacity_weighted_anharmonic_linewidth_percent_of_frequency": 1.4, "cubic_forces_at_classical_thermal_displacements_percent_of_harmonic": 21, "four_phonon_percent_of_heat_carrying_phonons_scattering": 7, "tunnelling_percent_of_conductivity": 7}, "structure": {"cell": {"a": 4.24, "b": 18.746, "c": 13.303}, "sites": [["Ba", "4a", 0, 0.1178, 0], ["Ba", "4a", 0, 0.1334, 0.3689], ["Tm", "4a", 0, 0.2108, 0.6641], ["In", "4a", 0, 0.4478, 0.2445], ["Se", "4a", 0, 0.0515, 0.6304], ["Se", "4a", 0, 0.2911, 0.0268], ["Se", "4a", 0, 0.3119, 0.3108], ["Se", "4a", 0, 0.3551, 0.6816], ["Se", "4a", 0, 0.495, 0.9158]], "relaxed_in": "r²SCAN+rVV10", "starting_structure": "a calculated one from the Open Quantum Materials Database"}, "ground_state": {"method": "r²SCAN+rVV10", "program": "our DFT code", "energy_above_hull_meV_per_atom": 0, "magnetic_order_without_4f_moments": "none"}, "notes_on_the_results": {"notes": ["The conductivity would be 8% higher without four-phonon scattering, and 2% lower in the relaxation-time approximation.", "Our own correction for the longest sound waves, which phono3py's mesh samples poorly, gives 11% of the conductivity.", "The grains' walls are taken to scatter every phonon. The conductivity in grains includes 0.12 W/(m K) of tunnelling, which was calculated again with the walls' scattering added to the modes' widths. The values by axis within one grain include tunnelling.", "Tunnelling isn't calculated again for the mean values without four-phonon scattering and with one isotope of each element, but is held at 0.12 W/(m K).", "By the fitted force constants, the lowest optical mode at Γ is 37 cm⁻¹, with 46% of its kinetic energy on Se (18% on Se1 and 10% on Se4), 25% on Tm, 18% on Ba and 12% on In; and the lowest mode of the waves that double the cell, at q = (0, 0, 1/2), is 23 cm⁻¹, moving the atoms mostly along b, with 40% of its kinetic energy on Se, 29% on Ba (16% on Ba2 and 13% on Ba1), 19% on Tm and 12% on In. Under 40 cm⁻¹ the fit can be off by tens of cm⁻¹, and can hide a weak instability. A mode can be low because its atoms are heavy, so these shares needn't show which atom is held most loosely.", "A separate calculation of its harmonic spectrum, by frozen waves, found no imaginary mode at its own wavevectors."]}, "run_times": {"this_property": ["Drawing of randomly displaced supercells: 2 s on 4 vCPUs (AMD EPYC).", "Our DFT code, r²SCAN+rVV10 single point, 82 runs: from 14 s (54 atoms, 4 k-points) to 3.0 min (90 atoms, 2×2×2 k-mesh) on 16 vCPUs, summing to 46 min.", "Our DFT code, r²SCAN DFPT permittivity and Born charges with their ground state, 2 runs (18 atoms): 6.0 min (40 k-points, 80-point k-mesh for the field's response in a reduced basis) and 24 min (120 k-points, 576-point k-mesh for the field's response in a reduced basis) on 16 vCPUs (AMD EPYC).", "phono3py and FourPhonon, phonon Boltzmann transport with three-phonon scattering and randomly sampled four-phonon processes, after a fit of force constants to given forces (18 atoms, 390 three-phonon q-points): 4.2 min on 16 vCPUs (AMD EPYC).", "Together these used 21 vCPU-hours."]}}